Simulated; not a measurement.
{"material": "amorphous Sc₀.₆Si₀.₄O₁.₀₃N₀.₄₄ on GaN", "family": "amorphous insulators on GaN and silicon carbide", "design": {"channel": "GaN", "host": "Sc", "guest": "Si", "share": 0.4, "nitrogen": 0.3}, "what": "one periodic stack of amorphous Sc₀.₆Si₀.₄O₁.₀₃N₀.₄₄ and GaN(0001), with two interfaces", "formula": "Ga120Sc30H18N144O58Si20", "method": "Quenched from the melt with the learned potential PET-MAD, and partly relaxed in r²SCAN with the channel's inner planes held. The barriers use this stack's line-up, HSE06 edges for the channel, and dielectric-dependent PBE0 edges for the vibrating glass. The channel is two mirrored halves, whose backs are capped with hydrogen and face each other across a gap.", "check_against_measurements": {"summary": "Barriers for holes were compared with 18 photoemission values from three groups, mostly of simple oxides on GaN. A change of insulator within one group's values was 0.63 eV off, against 1.03 eV for predicting no change, but among the metal oxides alone it was hardly better than predicting no change. Barriers for electrons failed the same check (1.6 eV off, no better than no change), and oxynitrides, the interface's own dipole and the other properties are unchecked.", "properties": {"barrier for holes": {"bar": "missed, with an error in a change of 0.63 eV, where 0.5 was allowed and predicting no change gives 1.03", "least_change_taken_as_resolved": "0.65 eV"}}, "failed": {"barrier for electrons": "an error in a change of 1.63 eV, against a bar of 0.50 and 1.60 for predicting no change"}}, "known_limit": "Against 12 measured cases on GaN and SiC, ten of this method's conduction edges were within about 0.8 eV, as often high as low. MgO's was about 3 eV too low, and that of an oxide of Al and Ti 1.5 eV too high. So a change in the barrier for electrons between insulators was no better than predicting none.", "caveats": ["By our own rule, a cell is partly crystallised if its cations' strongest Bragg peak is over half a perfect crystal's. Glassy ones have 0.15 to 0.4 of it, and some lie between.", "The hybrid's gaps of these glasses can miss those of real films by about 2 eV either way. Silica's is 9.9 eV against a measured 8.9 (Afanas'ev and Stesmans, 2000), and MgO's barriers on GaN are 2.3 eV for holes and 0.1 for electrons, against a measured 1.2 and 2.8 (Supardan and colleagues, 2019)."], "quench_ps": 13.8, "partly_crystallised": false, "strongest_bragg_peak_of_the_cations": 0.238, "barriers_ev": {"electrons": 2.288, "holes": -0.152}, "r2scan_gap_at_one_k_point_ev": 1.027, "largest_force_left_ev_angstrom": 0.08, "structure_from_learned_potential": {"lattice_angstrom": [[9.567, 5.524, 0.0], [-9.567, 5.524, 0.0], [0.0, 0.0, 48.708]], "sites_fractional": [["Ga", 0.9976, 0.4962, 0.5769], ["Ga", 0.1668, 0.8317, 0.5773], ["Ga", 0.9996, 0.9987, 0.5744], ["Ga", 0.168, 0.334, 0.5759], ["Ga", 0.3305, 0.662, 0.575], ["Ga", 0.3268, 0.1668, 0.5777], ["Ga", 0.5038, 0.505, 0.58], ["Ga", 0.671, 0.8332, 0.5737], ["Ga", 0.4996, 0.0017, 0.5771], ["Ga", 0.6639, 0.3343, 0.5756], ["Ga", 0.8364, 0.6644, 0.5758], ["Ga", 0.8329, 0.1658, 0.5748], ["N", 0.1646, 0.6645, 0.5634], ["N", 0.332, 0.0009, 0.5639], ["N", 0.1653, 0.1678, 0.5623], ["N", 0.3367, 0.4995, 0.5634], ["N", 0.4987, 0.8322, 0.5636], ["N", 0.4958, 0.3346, 0.5642], ["N", 0.6675, 0.6638, 0.5627], ["N", 0.8343, 0.001, 0.5619], ["N", 0.6652, 0.1667, 0.5628], ["N", 0.8336, 0.4964, 0.5629], ["N", 0.0027, 0.8322, 0.5629], ["N", 0.0011, 0.3331, 0.5628], ["Ga", 0.166, 0.6665, 0.523], ["Ga", 0.333, 0.0004, 0.5234], ["Ga", 0.1672, 0.1672, 0.5226], ["Ga", 0.3346, 0.4997, 0.5231], ["Ga", 0.4996, 0.8336, 0.5229], ["Ga", 0.4988, 0.3338, 0.5236], ["Ga", 0.6661, 0.665, 0.5228], ["Ga", 0.8338, 0.0005, 0.5221], ["Ga", 0.6662, 0.1667, 0.5227], ["Ga", 0.8335, 0.4993, 0.5228], ["Ga", 0.0006, 0.8329, 0.5228], ["Ga", 0.0006, 0.3337, 0.5227], ["N", 0.0, 0.5, 0.5096], ["N", 0.1667, 0.8333, 0.5096], ["N", 0.0, 0.0, 0.5096], ["N", 0.1667, 0.3333, 0.5096], ["N", 0.3333, 0.6667, 0.5096], ["N", 0.3333, 0.1667, 0.5096], ["N", 0.5, 0.5, 0.5096], ["N", 0.6667, 0.8333, 0.5096], ["N", 0.5, 0.0, 0.5096], ["N", 0.6667, 0.3333, 0.5096], ["N", 0.8333, 0.6667, 0.5096], ["N", 0.8333, 0.1667, 0.5096], ["Ga", 0.0, 0.5, 0.4694], ["Ga", 0.1667, 0.8333, 0.4694], ["Ga", 0.0, 0.0, 0.4694], ["Ga", 0.1667, 0.3333, 0.4694], ["Ga", 0.3333, 0.6667, 0.4694], ["Ga", 0.3333, 0.1667, 0.4694], ["Ga", 0.5, 0.5, 0.4694], ["Ga", 0.6667, 0.8333, 0.4694], ["Ga", 0.5, 0.0, 0.4694], ["Ga", 0.6667, 0.3333, 0.4694], ["Ga", 0.8333, 0.6667, 0.4694], ["Ga", 0.8333, 0.1667, 0.4694], ["N", 0.1667, 0.6667, 0.4563], ["N", 0.3333, 1.0, 0.4563], ["N", 0.1667, 0.1667, 0.4563], ["N", 0.3333, 0.5, 0.4563], ["N", 0.5, 0.8333, 0.4563], ["N", 0.5, 0.3333, 0.4563], ["N", 0.6667, 0.6667, 0.4563], ["N", 0.8333, 1.0, 0.4563], ["N", 0.6667, 0.1667, 0.4563], ["N", 0.8333, 0.5, 0.4563], ["N", 0.0, 0.8333, 0.4563], ["N", 1.0, 0.3333, 0.4563], ["Ga", 0.1667, 0.6667, 0.4161], ["Ga", 0.3333, 1.0, 0.4161], ["Ga", 0.1667, 0.1667, 0.4161], ["Ga", 0.3333, 0.5, 0.4161], ["Ga", 0.5, 0.8333, 0.4161], ["Ga", 0.5, 0.3333, 0.4161], ["Ga", 0.6667, 0.6667, 0.4161], ["Ga", 0.8333, 1.0, 0.4161], ["Ga", 0.6667, 0.1667, 0.4161], ["Ga", 0.8333, 0.5, 0.4161], ["Ga", 0.0, 0.8333, 0.4161], ["Ga", 1.0, 0.3333, 0.4161], ["N", 0.0, 0.5, 0.4029], ["N", 0.1667, 0.8333, 0.4029], ["N", 0.0, 0.0, 0.4029], ["N", 0.1667, 0.3333, 0.4029], ["N", 0.3333, 0.6667, 0.4029], ["N", 0.3333, 0.1667, 0.4029], ["N", 0.5, 0.5, 0.4029], ["N", 0.6667, 0.8333, 0.4029], ["N", 0.5, 0.0, 0.4029], ["N", 0.6667, 0.3333, 0.4029], ["N", 0.8333, 0.6667, 0.4029], ["N", 0.8333, 0.1667, 0.4029], ["Ga", 0.0, 0.5, 0.3628], ["Ga", 0.1667, 0.8333, 0.3628], ["Ga", 0.0, 0.0, 0.3628], ["Ga", 0.1667, 0.3333, 0.3628], ["Ga", 0.3333, 0.6667, 0.3628], ["Ga", 0.3333, 0.1667, 0.3628], ["Ga", 0.5, 0.5, 0.3628], ["Ga", 0.6667, 0.8333, 0.3628], ["Ga", 0.5, 0.0, 0.3628], ["Ga", 0.6667, 0.3333, 0.3628], ["Ga", 0.8333, 0.6667, 0.3628], ["Ga", 0.8333, 0.1667, 0.3628], ["N", 0.1667, 0.6667, 0.3496], ["N", 0.3333, 1.0, 0.3496], ["N", 0.1667, 0.1667, 0.3496], ["N", 0.3333, 0.5, 0.3496], ["N", 0.5, 0.8333, 0.3496], ["N", 0.5, 0.3333, 0.3496], ["N", 0.6667, 0.6667, 0.3496], ["N", 0.8333, 1.0, 0.3496], ["N", 0.6667, 0.1667, 0.3496], ["N", 0.8333, 0.5, 0.3496], ["N", 0.0, 0.8333, 0.3496], ["N", 1.0, 0.3333, 0.3496], ["H", 0.3333, 1.0, 0.3287], ["H", 0.1667, 0.1667, 0.3287], ["H", 0.3333, 0.5, 0.3287], ["H", 0.5, 0.8333, 0.3287], ["H", 0.6667, 0.6667, 0.3287], ["H", 0.6667, 0.1667, 0.3287], ["H", 0.8333, 0.5, 0.3287], ["H", 0.0, 0.8333, 0.3287], ["H", 1.0, 0.3333, 0.3287], ["Ga", 0.0088, 0.5036, 0.0008], ["Ga", 0.1809, 0.8406, 0.9935], ["Ga", 0.0018, 0.0043, 0.9988], ["Ga", 0.1685, 0.3359, 0.9998], ["Ga", 0.3401, 0.6722, 0.001], ["Ga", 0.3271, 0.1616, 0.9971], ["Ga", 0.5007, 0.4995, 0.9999], ["Ga", 0.6739, 0.8394, 0.0021], ["Ga", 0.5125, 0.0088, 0.9995], ["Ga", 0.6673, 0.3329, 0.0037], ["Ga", 0.8386, 0.6697, 0.0069], ["Ga", 0.8396, 0.174, 0.0042], ["N", 0.1731, 0.6757, 0.0119], ["N", 0.3403, 0.0049, 0.0115], ["N", 0.1683, 0.1671, 0.0127], ["N", 0.3365, 0.5022, 0.0129], ["N", 0.5081, 0.8397, 0.014], ["N", 0.4938, 0.3305, 0.0126], ["N", 0.6686, 0.6671, 0.0134], ["N", 0.8382, 0.0034, 0.0141], ["N", 0.6714, 0.1699, 0.0157], ["N", 0.8388, 0.5028, 0.0136], ["N", 0.0085, 0.8377, 0.0107], ["N", 0.0078, 0.3396, 0.0156], ["Ga", 0.1679, 0.6692, 0.0525], ["Ga", 0.3342, 0.0009, 0.052], ["Ga", 0.1677, 0.1673, 0.0529], ["Ga", 0.333, 0.4999, 0.0532], ["Ga", 0.5008, 0.8348, 0.0537], ["Ga", 0.4972, 0.3319, 0.0531], ["Ga", 0.665, 0.6662, 0.0543], ["Ga", 0.8345, 0.0004, 0.054], ["Ga", 0.6662, 0.1656, 0.0547], ["Ga", 0.8346, 0.4989, 0.0544], ["Ga", 0.0046, 0.8367, 0.053], ["Ga", 0.0019, 0.3346, 0.0545], ["N", 0.0, 0.5, 0.0665], ["N", 0.1667, 0.8333, 0.0665], ["N", 0.0, 0.0, 0.0665], ["N", 0.1667, 0.3333, 0.0665], ["N", 0.3333, 0.6667, 0.0665], ["N", 0.3333, 0.1667, 0.0665], ["N", 0.5, 0.5, 0.0665], ["N", 0.6667, 0.8333, 0.0665], ["N", 0.5, 0.0, 0.0665], ["N", 0.6667, 0.3333, 0.0665], ["N", 0.8333, 0.6667, 0.0665], ["N", 0.8333, 0.1667, 0.0665], ["Ga", 0.0, 0.5, 0.1066], ["Ga", 0.1667, 0.8333, 0.1066], ["Ga", 0.0, 0.0, 0.1066], ["Ga", 0.1667, 0.3333, 0.1066], ["Ga", 0.3333, 0.6667, 0.1066], ["Ga", 0.3333, 0.1667, 0.1066], ["Ga", 0.5, 0.5, 0.1066], ["Ga", 0.6667, 0.8333, 0.1066], ["Ga", 0.5, 0.0, 0.1066], ["Ga", 0.6667, 0.3333, 0.1066], ["Ga", 0.8333, 0.6667, 0.1066], ["Ga", 0.8333, 0.1667, 0.1066], ["N", 0.1667, 0.6667, 0.1198], ["N", 0.3333, 1.0, 0.1198], ["N", 0.1667, 0.1667, 0.1198], ["N", 0.3333, 0.5, 0.1198], ["N", 0.5, 0.8333, 0.1198], ["N", 0.5, 0.3333, 0.1198], ["N", 0.6667, 0.6667, 0.1198], ["N", 0.8333, 1.0, 0.1198], ["N", 0.6667, 0.1667, 0.1198], ["N", 0.8333, 0.5, 0.1198], ["N", 0.0, 0.8333, 0.1198], ["N", 1.0, 0.3333, 0.1198], ["Ga", 0.1667, 0.6667, 0.16], ["Ga", 0.3333, 1.0, 0.16], ["Ga", 0.1667, 0.1667, 0.16], ["Ga", 0.3333, 0.5, 0.16], ["Ga", 0.5, 0.8333, 0.16], ["Ga", 0.5, 0.3333, 0.16], ["Ga", 0.6667, 0.6667, 0.16], ["Ga", 0.8333, 1.0, 0.16], ["Ga", 0.6667, 0.1667, 0.16], ["Ga", 0.8333, 0.5, 0.16], ["Ga", 0.0, 0.8333, 0.16], ["Ga", 1.0, 0.3333, 0.16], ["N", 0.0, 0.5, 0.1731], ["N", 0.1667, 0.8333, 0.1731], ["N", 0.0, 0.0, 0.1731], ["N", 0.1667, 0.3333, 0.1731], ["N", 0.3333, 0.6667, 0.1731], ["N", 0.3333, 0.1667, 0.1731], ["N", 0.5, 0.5, 0.1731], ["N", 0.6667, 0.8333, 0.1731], ["N", 0.5, 0.0, 0.1731], ["N", 0.6667, 0.3333, 0.1731], ["N", 0.8333, 0.6667, 0.1731], ["N", 0.8333, 0.1667, 0.1731], ["Ga", 0.0, 0.5, 0.2133], ["Ga", 0.1667, 0.8333, 0.2133], ["Ga", 0.0, 0.0, 0.2133], ["Ga", 0.1667, 0.3333, 0.2133], ["Ga", 0.3333, 0.6667, 0.2133], ["Ga", 0.3333, 0.1667, 0.2133], ["Ga", 0.5, 0.5, 0.2133], ["Ga", 0.6667, 0.8333, 0.2133], ["Ga", 0.5, 0.0, 0.2133], ["Ga", 0.6667, 0.3333, 0.2133], ["Ga", 0.8333, 0.6667, 0.2133], ["Ga", 0.8333, 0.1667, 0.2133], ["N", 0.1667, 0.6667, 0.2264], ["N", 0.3333, 1.0, 0.2264], ["N", 0.1667, 0.1667, 0.2264], ["N", 0.3333, 0.5, 0.2264], ["N", 0.5, 0.8333, 0.2264], ["N", 0.5, 0.3333, 0.2264], ["N", 0.6667, 0.6667, 0.2264], ["N", 0.8333, 1.0, 0.2264], ["N", 0.6667, 0.1667, 0.2264], ["N", 0.8333, 0.5, 0.2264], ["N", 0.0, 0.8333, 0.2264], ["N", 1.0, 0.3333, 0.2264], ["H", 0.3333, 1.0, 0.2474], ["H", 0.1667, 0.1667, 0.2474], ["H", 0.3333, 0.5, 0.2474], ["H", 0.5, 0.8333, 0.2474], ["H", 0.6667, 0.6667, 0.2474], ["H", 0.6667, 0.1667, 0.2474], ["H", 0.8333, 0.5, 0.2474], ["H", 0.0, 0.8333, 0.2474], ["H", 1.0, 0.3333, 0.2474], ["O", 0.4915, 0.7744, 0.9152], ["N", 0.14, 0.3152, 0.9611], ["N", 0.8589, 0.0069, 0.8053], ["N", 0.3935, 0.0188, 0.9119], ["N", 0.388, 0.2189, 0.7073], ["N", 0.1601, 0.0037, 0.6588], ["O", 0.2655, 0.0519, 0.853], ["Sc", 0.5115, 0.8311, 0.6279], ["Sc", 0.6803, 0.8533, 0.788], ["N", 0.5376, 0.9341, 0.8128], ["Sc", 0.433, 0.229, 0.8348], ["O", 0.1496, 0.3802, 0.8163], ["Sc", 0.5243, 0.6778, 0.944], ["O", 0.4266, 0.9983, 0.7629], ["O", 0.6285, 0.8414, 0.6649], ["N", 0.5049, 0.0009, 0.6165], ["Sc", 0.9203, 0.5012, 0.746], ["O", 0.4565, 0.9028, 0.8641], ["O", 0.2486, 0.3846, 0.7632], ["Si", 0.5463, 0.0364, 0.7857], ["Sc", 0.479, 0.5591, 0.8286], ["Sc", 0.1933, 0.1703, 0.6872], ["Sc", 0.8446, 0.9876, 0.6764], ["Sc", 0.3272, 0.4836, 0.6397], ["O", 0.6781, 0.8324, 0.6117], ["Si", 0.4687, 0.8119, 0.8377], ["O", 0.1613, 0.7023, 0.8724], ["Si", 0.7951, 0.2305, 0.698], ["O", 0.0383, 0.5333, 0.8295], ["O", 0.0823, 0.7782, 0.6889], ["O", 0.5018, 0.7989, 0.7142], ["O", 0.6306, 0.1996, 0.7068], ["N", 0.9947, 0.9786, 0.7023], ["O", 0.8382, 0.6572, 0.6128], ["Sc", 0.6584, 0.1277, 0.8379], ["Si", 0.8436, 0.9402, 0.9431], ["Sc", 0.1667, 0.1163, 0.8783], ["Si", 0.0078, 0.3996, 0.8105], ["Sc", 0.446, 0.4623, 0.7701], ["O", 0.1413, 0.642, 0.7253], ["O", 0.3129, 0.3312, 0.853], ["O", 0.7132, 0.8314, 0.9632], ["Si", 0.7382, 0.6091, 0.7497], ["N", 0.5824, 0.195, 0.8028], ["N", 0.0377, 0.1721, 0.8564], ["Sc", 0.4671, 0.4431, 0.6989], ["Sc", 0.6279, 0.8832, 0.8836], ["N", 0.6049, 0.2991, 0.9154], ["Sc", 0.1174, 0.4708, 0.7031], ["N", 0.5195, 0.4062, 0.8112], ["N", 0.2335, 0.8744, 0.9563], ["O", 0.3403, 0.9274, 0.7136], ["O", 0.868, 0.64, 0.73], ["Sc", 0.4121, 0.8734, 0.9396], ["Si", 0.1289, 0.0921, 0.6323], ["Sc", 0.7213, 0.7005, 0.6322], ["O", 0.1385, 0.4825, 0.6621], ["N", 0.9951, 0.0213, 0.9599], ["N", 0.7685, 0.0517, 0.86], ["O", 0.1807, 0.3209, 0.7131], ["Si", 0.1382, 0.1742, 0.9455], ["N", 0.2868, 0.1562, 0.9532], ["N", 0.8724, 0.245, 0.8215], ["O", 0.4973, 0.1544, 0.6596], ["Si", 0.8894, 0.1034, 0.834], ["O", 0.1769, 0.1229, 0.7491], ["Sc", 0.2763, 0.9046, 0.8759], ["N", 0.2982, 0.1582, 0.6173], ["O", 0.9291, 0.3021, 0.9218], ["O", 0.6006, 0.402, 0.6779], ["Si", 0.4802, 0.755, 0.6826], ["O", 0.1473, 0.966, 0.9066], ["Sc", 0.165, 0.6502, 0.6356], ["O", 0.6506, 0.3179, 0.9671], ["Si", 0.5928, 0.3423, 0.7864], ["Si", 0.1472, 0.2527, 0.7447], ["Sc", 0.4885, 0.3341, 0.6353], ["O", 0.9782, 0.4082, 0.7783], ["O", 0.4278, 0.588, 0.6804], ["O", 0.1161, 0.1895, 0.9129], ["O", 0.6569, 0.096, 0.9043], ["O", 0.022, 0.4832, 0.964], ["O", 0.015, 0.491, 0.6153], ["Sc", 0.5514, 0.9822, 0.7277], ["Si", 0.5249, 0.2372, 0.6888], ["O", 0.0028, 0.0013, 0.6119], ["Si", 0.178, 0.8021, 0.7172], ["O", 0.8179, 0.2453, 0.6646], ["O", 0.7628, 0.0702, 0.7044], ["O", 0.3362, 0.3358, 0.6633], ["O", 0.1299, 0.8739, 0.7415], ["Sc", 0.3271, 0.9984, 0.6359], ["N", 0.6671, 0.0222, 0.7651], ["N", 0.5666, 0.7422, 0.8501], ["O", 0.7833, 0.7699, 0.7617], ["O", 0.8567, 0.2068, 0.9672], ["O", 0.5168, 0.5062, 0.9612], ["O", 0.3116, 0.6758, 0.8321], ["O", 0.6431, 0.3233, 0.614], ["O", 0.3729, 0.7811, 0.663], ["O", 0.8327, 0.1813, 0.6128], ["Sc", 0.8625, 0.1658, 0.7782], ["O", 0.1867, 0.82, 0.6161], ["O", 0.0415, 0.1537, 0.6547], ["O", 0.5483, 0.1892, 0.8638], ["N", 0.8096, 0.9513, 0.9115], ["O", 0.9815, 0.1588, 0.7496], ["O", 0.5606, 0.0244, 0.9627], ["O", 0.1701, 0.3419, 0.6145], ["Sc", 0.5079, 0.3296, 0.9448], ["Si", 0.2544, 0.9987, 0.933], ["Si", 0.1689, 0.5972, 0.8511], ["Sc", 0.6698, 0.1801, 0.6319], ["Sc", 0.7107, 0.2141, 0.9399], ["Si", 0.1682, 0.3361, 0.8475], ["O", 0.5771, 0.5444, 0.7356], ["Sc", 0.9832, 0.9309, 0.7426], ["Si", 0.5468, 0.1539, 0.8968], ["O", 0.3286, 0.6536, 0.6149], ["O", 0.5124, 0.642, 0.7919], ["Si", 0.0016, 0.3376, 0.9519], ["O", 0.8682, 0.8124, 0.6632], ["O", 0.3923, 0.7042, 0.9649], ["N", 0.5106, 0.5183, 0.6204], ["O", 0.4588, 0.2757, 0.7646], ["Sc", 0.9026, 0.1492, 0.8933], ["Sc", 0.9986, 0.3133, 0.6354], ["N", 0.735, 0.4778, 0.7704], ["Sc", 0.3335, 0.0876, 0.7417], ["O", 0.171, 0.463, 0.8661], ["N", 0.9169, 0.3656, 0.716], ["Si", 0.0228, 0.8799, 0.6777]]}, "structure_after_r2scan": {"lattice_angstrom": [[9.567, 5.524, 0.0], [-9.567, 5.524, 0.0], [0.0, 0.0, 48.708]], "sites_fractional": [["Ga", 0.9963, 0.4946, 0.5769], ["Ga", 0.165, 0.8293, 0.5772], ["Ga", 0.9977, 0.9973, 0.5743], ["Ga", 0.1652, 0.3317, 0.5759], ["Ga", 0.3282, 0.6596, 0.575], ["Ga", 0.3237, 0.1639, 0.5779], ["Ga", 0.5009, 0.5015, 0.5797], ["Ga", 0.6684, 0.8304, 0.5738], ["Ga", 0.4972, 0.9996, 0.5768], ["Ga", 0.6615, 0.3319, 0.5758], ["Ga", 0.8337, 0.6633, 0.5756], ["Ga", 0.8308, 0.1647, 0.5748], ["N", 0.163, 0.6626, 0.5632], ["N", 0.3296, 0.9988, 0.5638], ["N", 0.1633, 0.1663, 0.5622], ["N", 0.3339, 0.4972, 0.5633], ["N", 0.4966, 0.83, 0.5634], ["N", 0.4936, 0.3315, 0.5641], ["N", 0.6652, 0.6618, 0.5624], ["N", 0.8318, 0.9993, 0.562], ["N", 0.6633, 0.1652, 0.5626], ["N", 0.8316, 0.4947, 0.5631], ["N", 0.0012, 0.8308, 0.5628], ["N", 0.9992, 0.3316, 0.5626], ["Ga", 0.1659, 0.6663, 0.5231], ["Ga", 0.3327, 0.0003, 0.5235], ["Ga", 0.1671, 0.1673, 0.5227], ["Ga", 0.3343, 0.4994, 0.5232], ["Ga", 0.4993, 0.8333, 0.523], ["Ga", 0.4985, 0.3334, 0.5238], ["Ga", 0.6658, 0.6648, 0.5228], ["Ga", 0.8335, 0.0004, 0.5223], ["Ga", 0.6659, 0.1666, 0.5228], ["Ga", 0.8333, 0.499, 0.5231], ["Ga", 0.0006, 0.8327, 0.5229], ["Ga", 0.0004, 0.3336, 0.5228], ["N", 0.0, 0.5, 0.5096], ["N", 0.1667, 0.8333, 0.5096], ["N", 0.0, 0.0, 0.5096], ["N", 0.1667, 0.3333, 0.5096], ["N", 0.3333, 0.6667, 0.5096], ["N", 0.3333, 0.1667, 0.5096], ["N", 0.5, 0.5, 0.5096], ["N", 0.6667, 0.8333, 0.5096], ["N", 0.5, 0.0, 0.5096], ["N", 0.6667, 0.3333, 0.5096], ["N", 0.8333, 0.6667, 0.5096], ["N", 0.8333, 0.1667, 0.5096], ["Ga", 0.0, 0.5, 0.4694], ["Ga", 0.1667, 0.8333, 0.4694], ["Ga", 0.0, 0.0, 0.4694], ["Ga", 0.1667, 0.3333, 0.4694], ["Ga", 0.3333, 0.6667, 0.4694], ["Ga", 0.3333, 0.1667, 0.4694], ["Ga", 0.5, 0.5, 0.4694], ["Ga", 0.6667, 0.8333, 0.4694], ["Ga", 0.5, 0.0, 0.4694], ["Ga", 0.6667, 0.3333, 0.4694], ["Ga", 0.8333, 0.6667, 0.4694], ["Ga", 0.8333, 0.1667, 0.4694], ["N", 0.1667, 0.6667, 0.4563], ["N", 0.3333, 1.0, 0.4563], ["N", 0.1667, 0.1667, 0.4563], ["N", 0.3333, 0.5, 0.4563], ["N", 0.5, 0.8333, 0.4563], ["N", 0.5, 0.3333, 0.4563], ["N", 0.6667, 0.6667, 0.4563], ["N", 0.8333, 1.0, 0.4563], ["N", 0.6667, 0.1667, 0.4563], ["N", 0.8333, 0.5, 0.4563], ["N", 0.0, 0.8333, 0.4563], ["N", 1.0, 0.3333, 0.4563], ["Ga", 0.1667, 0.6667, 0.4161], ["Ga", 0.3333, 1.0, 0.4161], ["Ga", 0.1667, 0.1667, 0.4161], ["Ga", 0.3333, 0.5, 0.4161], ["Ga", 0.5, 0.8333, 0.4161], ["Ga", 0.5, 0.3333, 0.4161], ["Ga", 0.6667, 0.6667, 0.4161], ["Ga", 0.8333, 1.0, 0.4161], ["Ga", 0.6667, 0.1667, 0.4161], ["Ga", 0.8333, 0.5, 0.4161], ["Ga", 0.0, 0.8333, 0.4161], ["Ga", 1.0, 0.3333, 0.4161], ["N", 0.0, 0.5, 0.4029], ["N", 0.1667, 0.8333, 0.4029], ["N", 0.0, 0.0, 0.4029], ["N", 0.1667, 0.3333, 0.4029], ["N", 0.3333, 0.6667, 0.4029], ["N", 0.3333, 0.1667, 0.4029], ["N", 0.5, 0.5, 0.4029], ["N", 0.6667, 0.8333, 0.4029], ["N", 0.5, 0.0, 0.4029], ["N", 0.6667, 0.3333, 0.4029], ["N", 0.8333, 0.6667, 0.4029], ["N", 0.8333, 0.1667, 0.4029], ["Ga", 0.0, 0.5, 0.3628], ["Ga", 0.1667, 0.8333, 0.3628], ["Ga", 0.0, 0.0, 0.3628], ["Ga", 0.1667, 0.3333, 0.3628], ["Ga", 0.3333, 0.6667, 0.3628], ["Ga", 0.3333, 0.1667, 0.3628], ["Ga", 0.5, 0.5, 0.3628], ["Ga", 0.6667, 0.8333, 0.3628], ["Ga", 0.5, 0.0, 0.3628], ["Ga", 0.6667, 0.3333, 0.3628], ["Ga", 0.8333, 0.6667, 0.3628], ["Ga", 0.8333, 0.1667, 0.3628], ["N", 0.1667, 0.6667, 0.3496], ["N", 0.3333, 1.0, 0.3496], ["N", 0.1667, 0.1667, 0.3496], ["N", 0.3333, 0.5, 0.3496], ["N", 0.5, 0.8333, 0.3496], ["N", 0.5, 0.3333, 0.3496], ["N", 0.6667, 0.6667, 0.3496], ["N", 0.8333, 1.0, 0.3496], ["N", 0.6667, 0.1667, 0.3496], ["N", 0.8333, 0.5, 0.3496], ["N", 0.0, 0.8333, 0.3496], ["N", 1.0, 0.3333, 0.3496], ["H", 0.3333, 1.0, 0.3287], ["H", 0.1667, 0.1667, 0.3287], ["H", 0.3333, 0.5, 0.3287], ["H", 0.5, 0.8333, 0.3287], ["H", 0.6667, 0.6667, 0.3287], ["H", 0.6667, 0.1667, 0.3287], ["H", 0.8333, 0.5, 0.3287], ["H", 0.0, 0.8333, 0.3287], ["H", 1.0, 0.3333, 0.3287], ["Ga", 0.0071, 0.503, 0.0003], ["Ga", 0.1794, 0.8398, 0.9931], ["Ga", 0.0001, 0.0043, 0.9982], ["Ga", 0.1665, 0.3355, 0.9991], ["Ga", 0.3388, 0.6719, 0.0008], ["Ga", 0.3244, 0.1601, 0.9965], ["Ga", 0.4995, 0.4992, 0.9995], ["Ga", 0.6727, 0.8391, 0.0016], ["Ga", 0.5112, 0.0085, 0.999], ["Ga", 0.6665, 0.3329, 0.003], ["Ga", 0.8378, 0.6699, 0.0063], ["Ga", 0.838, 0.1735, 0.0037], ["N", 0.1715, 0.6746, 0.0118], ["N", 0.3391, 0.0045, 0.0113], ["N", 0.1669, 0.1671, 0.0124], ["N", 0.3352, 0.5017, 0.0127], ["N", 0.5073, 0.8397, 0.0137], ["N", 0.4932, 0.3303, 0.0123], ["N", 0.6677, 0.6672, 0.0132], ["N", 0.837, 0.0032, 0.0139], ["N", 0.6705, 0.17, 0.0154], ["N", 0.8378, 0.5029, 0.0134], ["N", 0.0076, 0.8382, 0.0107], ["N", 0.0064, 0.3391, 0.0153], ["Ga", 0.1677, 0.6691, 0.0523], ["Ga", 0.3343, 0.0011, 0.0518], ["Ga", 0.1675, 0.1674, 0.0526], ["Ga", 0.3327, 0.4997, 0.0529], ["Ga", 0.5008, 0.8349, 0.0534], ["Ga", 0.4969, 0.3317, 0.0528], ["Ga", 0.6649, 0.6662, 0.054], ["Ga", 0.8344, 0.0005, 0.0537], ["Ga", 0.6661, 0.1656, 0.0544], ["Ga", 0.8345, 0.499, 0.0541], ["Ga", 0.0046, 0.8368, 0.0527], ["Ga", 0.0018, 0.3345, 0.0542], ["N", 0.0, 0.5, 0.0665], ["N", 0.1667, 0.8333, 0.0665], ["N", 0.0, 0.0, 0.0665], ["N", 0.1667, 0.3333, 0.0665], ["N", 0.3333, 0.6667, 0.0665], ["N", 0.3333, 0.1667, 0.0665], ["N", 0.5, 0.5, 0.0665], ["N", 0.6667, 0.8333, 0.0665], ["N", 0.5, 0.0, 0.0665], ["N", 0.6667, 0.3333, 0.0665], ["N", 0.8333, 0.6667, 0.0665], ["N", 0.8333, 0.1667, 0.0665], ["Ga", 0.0, 0.5, 0.1066], ["Ga", 0.1667, 0.8333, 0.1066], ["Ga", 0.0, 0.0, 0.1066], ["Ga", 0.1667, 0.3333, 0.1066], ["Ga", 0.3333, 0.6667, 0.1066], ["Ga", 0.3333, 0.1667, 0.1066], ["Ga", 0.5, 0.5, 0.1066], ["Ga", 0.6667, 0.8333, 0.1066], ["Ga", 0.5, 0.0, 0.1066], ["Ga", 0.6667, 0.3333, 0.1066], ["Ga", 0.8333, 0.6667, 0.1066], ["Ga", 0.8333, 0.1667, 0.1066], ["N", 0.1667, 0.6667, 0.1198], ["N", 0.3333, 1.0, 0.1198], ["N", 0.1667, 0.1667, 0.1198], ["N", 0.3333, 0.5, 0.1198], ["N", 0.5, 0.8333, 0.1198], ["N", 0.5, 0.3333, 0.1198], ["N", 0.6667, 0.6667, 0.1198], ["N", 0.8333, 1.0, 0.1198], ["N", 0.6667, 0.1667, 0.1198], ["N", 0.8333, 0.5, 0.1198], ["N", 0.0, 0.8333, 0.1198], ["N", 1.0, 0.3333, 0.1198], ["Ga", 0.1667, 0.6667, 0.16], ["Ga", 0.3333, 1.0, 0.16], ["Ga", 0.1667, 0.1667, 0.16], ["Ga", 0.3333, 0.5, 0.16], ["Ga", 0.5, 0.8333, 0.16], ["Ga", 0.5, 0.3333, 0.16], ["Ga", 0.6667, 0.6667, 0.16], ["Ga", 0.8333, 1.0, 0.16], ["Ga", 0.6667, 0.1667, 0.16], ["Ga", 0.8333, 0.5, 0.16], ["Ga", 0.0, 0.8333, 0.16], ["Ga", 1.0, 0.3333, 0.16], ["N", 0.0, 0.5, 0.1731], ["N", 0.1667, 0.8333, 0.1731], ["N", 0.0, 0.0, 0.1731], ["N", 0.1667, 0.3333, 0.1731], ["N", 0.3333, 0.6667, 0.1731], ["N", 0.3333, 0.1667, 0.1731], ["N", 0.5, 0.5, 0.1731], ["N", 0.6667, 0.8333, 0.1731], ["N", 0.5, 0.0, 0.1731], ["N", 0.6667, 0.3333, 0.1731], ["N", 0.8333, 0.6667, 0.1731], ["N", 0.8333, 0.1667, 0.1731], ["Ga", 0.0, 0.5, 0.2133], ["Ga", 0.1667, 0.8333, 0.2133], ["Ga", 0.0, 0.0, 0.2133], ["Ga", 0.1667, 0.3333, 0.2133], ["Ga", 0.3333, 0.6667, 0.2133], ["Ga", 0.3333, 0.1667, 0.2133], ["Ga", 0.5, 0.5, 0.2133], ["Ga", 0.6667, 0.8333, 0.2133], ["Ga", 0.5, 0.0, 0.2133], ["Ga", 0.6667, 0.3333, 0.2133], ["Ga", 0.8333, 0.6667, 0.2133], ["Ga", 0.8333, 0.1667, 0.2133], ["N", 0.1667, 0.6667, 0.2264], ["N", 0.3333, 1.0, 0.2264], ["N", 0.1667, 0.1667, 0.2264], ["N", 0.3333, 0.5, 0.2264], ["N", 0.5, 0.8333, 0.2264], ["N", 0.5, 0.3333, 0.2264], ["N", 0.6667, 0.6667, 0.2264], ["N", 0.8333, 1.0, 0.2264], ["N", 0.6667, 0.1667, 0.2264], ["N", 0.8333, 0.5, 0.2264], ["N", 0.0, 0.8333, 0.2264], ["N", 1.0, 0.3333, 0.2264], ["H", 0.3333, 1.0, 0.2474], ["H", 0.1667, 0.1667, 0.2474], ["H", 0.3333, 0.5, 0.2474], ["H", 0.5, 0.8333, 0.2474], ["H", 0.6667, 0.6667, 0.2474], ["H", 0.6667, 0.1667, 0.2474], ["H", 0.8333, 0.5, 0.2474], ["H", 0.0, 0.8333, 0.2474], ["H", 1.0, 0.3333, 0.2474], ["O", 0.4855, 0.7715, 0.9152], ["N", 0.1369, 0.3152, 0.9604], ["N", 0.8514, 0.0013, 0.8049], ["N", 0.3865, 0.0133, 0.9119], ["N", 0.381, 0.2121, 0.7069], ["N", 0.1506, 0.9965, 0.6585], ["O", 0.2531, 0.0465, 0.8531], ["Sc", 0.5054, 0.827, 0.628], ["Sc", 0.6695, 0.8449, 0.7888], ["N", 0.5267, 0.9232, 0.8126], ["Sc", 0.4216, 0.2218, 0.8352], ["O", 0.1378, 0.3738, 0.8163], ["Sc", 0.5199, 0.6754, 0.9438], ["O", 0.4176, 0.9893, 0.7628], ["O", 0.6237, 0.8462, 0.6646], ["N", 0.4991, 0.9967, 0.6159], ["Sc", 0.9092, 0.4953, 0.7463], ["O", 0.4464, 0.8976, 0.8639], ["O", 0.2401, 0.3807, 0.7625], ["Si", 0.5362, 0.0272, 0.786], ["Sc", 0.4681, 0.549, 0.8292], ["Sc", 0.1868, 0.1651, 0.6881], ["Sc", 0.8387, 0.9871, 0.677], ["Sc", 0.3224, 0.4782, 0.6398], ["O", 0.6683, 0.8221, 0.6115], ["Si", 0.4554, 0.8038, 0.8378], ["O", 0.1482, 0.6991, 0.8718], ["Si", 0.7866, 0.2209, 0.6989], ["O", 0.026, 0.5278, 0.829], ["O", 0.0733, 0.773, 0.689], ["O", 0.4929, 0.7902, 0.7139], ["O", 0.6217, 0.1893, 0.7066], ["N", 0.9864, 0.9735, 0.7022], ["O", 0.831, 0.6573, 0.6124], ["Sc", 0.6461, 0.1182, 0.8381], ["Si", 0.8388, 0.9396, 0.9428], ["Sc", 0.1547, 0.1106, 0.8783], ["Si", 0.9952, 0.3921, 0.8106], ["Sc", 0.4367, 0.4543, 0.7704], ["O", 0.1297, 0.6367, 0.7253], ["O", 0.3039, 0.3302, 0.8527], ["O", 0.7086, 0.8293, 0.9629], ["Si", 0.728, 0.6025, 0.7499], ["N", 0.5708, 0.185, 0.8027], ["N", 0.0279, 0.1669, 0.8562], ["Sc", 0.4629, 0.4383, 0.6989], ["Sc", 0.619, 0.8742, 0.8829], ["N", 0.5958, 0.2953, 0.9149], ["Sc", 0.1083, 0.4672, 0.7034], ["N", 0.5066, 0.3951, 0.8111], ["N", 0.2273, 0.8701, 0.9558], ["O", 0.33, 0.92, 0.7134], ["O", 0.8542, 0.6286, 0.7295], ["Sc", 0.4085, 0.8709, 0.9394], ["Si", 0.1221, 0.0875, 0.6326], ["Sc", 0.7124, 0.6928, 0.633], ["O", 0.1334, 0.4779, 0.6622], ["N", 0.9918, 0.0198, 0.9592], ["N", 0.7579, 0.0432, 0.8596], ["O", 0.1683, 0.3154, 0.7125], ["Si", 0.1349, 0.1736, 0.9453], ["N", 0.2832, 0.1545, 0.9527], ["N", 0.8612, 0.237, 0.8215], ["O", 0.491, 0.1479, 0.6595], ["Si", 0.8799, 0.0968, 0.8339], ["O", 0.1699, 0.1207, 0.7469], ["Sc", 0.2657, 0.9007, 0.876], ["N", 0.2917, 0.1515, 0.6172], ["O", 0.9238, 0.3002, 0.9214], ["O", 0.5936, 0.3943, 0.6777], ["Si", 0.4767, 0.751, 0.6822], ["O", 0.1411, 0.9621, 0.9068], ["Sc", 0.1619, 0.6462, 0.6361], ["O", 0.6519, 0.3205, 0.9665], ["Si", 0.5822, 0.333, 0.7868], ["Si", 0.137, 0.2487, 0.7443], ["Sc", 0.4816, 0.327, 0.6359], ["O", 0.9663, 0.3998, 0.7783], ["O", 0.4353, 0.5874, 0.6784], ["O", 0.1132, 0.189, 0.9127], ["O", 0.653, 0.0965, 0.9039], ["O", 0.0133, 0.4791, 0.9635], ["O", 0.0145, 0.4892, 0.6149], ["Sc", 0.5405, 0.9722, 0.7283], ["Si", 0.5184, 0.2299, 0.689], ["O", 0.9984, 0.0013, 0.6114], ["Si", 0.167, 0.7971, 0.7177], ["O", 0.8108, 0.2296, 0.6652], ["O", 0.7548, 0.0617, 0.7057], ["O", 0.3291, 0.3297, 0.6633], ["O", 0.1188, 0.87, 0.7415], ["Sc", 0.3194, 0.9921, 0.6365], ["N", 0.6575, 0.0136, 0.7652], ["N", 0.553, 0.7339, 0.8499], ["O", 0.7738, 0.7644, 0.7611], ["O", 0.8527, 0.2022, 0.9667], ["O", 0.5131, 0.5046, 0.961], ["O", 0.2976, 0.6712, 0.8318], ["O", 0.6354, 0.3155, 0.6138], ["O", 0.3652, 0.7711, 0.6625], ["O", 0.828, 0.1829, 0.6124], ["Sc", 0.8526, 0.1583, 0.7784], ["O", 0.1843, 0.815, 0.6156], ["O", 0.0364, 0.15, 0.6543], ["O", 0.537, 0.1818, 0.8639], ["N", 0.8044, 0.9471, 0.9109], ["O", 0.9718, 0.151, 0.7496], ["O", 0.5564, 0.0245, 0.9622], ["O", 0.1648, 0.339, 0.6142], ["Sc", 0.5045, 0.3277, 0.945], ["Si", 0.249, 0.9958, 0.933], ["Si", 0.1558, 0.5926, 0.8508], ["Sc", 0.6637, 0.1745, 0.6325], ["Sc", 0.708, 0.2141, 0.9395], ["Si", 0.1573, 0.3323, 0.8477], ["O", 0.567, 0.5379, 0.7356], ["Sc", 0.9737, 0.9312, 0.7432], ["Si", 0.5382, 0.1487, 0.897], ["O", 0.325, 0.6497, 0.6143], ["O", 0.5036, 0.6323, 0.7926], ["Si", 0.9966, 0.3351, 0.9515], ["O", 0.8597, 0.8084, 0.6631], ["O", 0.388, 0.7024, 0.9646], ["N", 0.5031, 0.5089, 0.6196], ["O", 0.4487, 0.268, 0.7646], ["Sc", 0.8898, 0.1443, 0.8928], ["Sc", 0.9939, 0.3091, 0.636], ["N", 0.722, 0.4692, 0.7702], ["Sc", 0.3257, 0.082, 0.7421], ["O", 0.1586, 0.4589, 0.8659], ["N", 0.9074, 0.3613, 0.7157], ["Si", 0.0135, 0.8741, 0.6779]]}, "definitions": "The barrier for holes is the channel's valence edge less the insulator's, and that for electrons is the insulator's conduction edge less the channel's. By our own rule, the glass's valence edge passes over one filled level for every 20 anions, which in oxides usually puts it 0.2 to 0.7 eV under the highest, and with nitrogen can put it further. Its conduction edge passes over up to as many empty levels that are spread over fewer than ten atoms.", "run_times": ["r²SCAN and HSE06 on the channel's crystal (4 atoms): 11 s on 16 vCPUs (Intel Xeon).", "melt, quench and vibrations of the glass with PET-MAD, 6 runs (112 atoms): 1,580 to 2,376 s each on 4 vCPUs (AMD EPYC, Intel Xeon).", "r²SCAN relaxation of the glass in the DFT code, 6 runs (112 atoms): 109 to 357 s each on 16 vCPUs (AMD EPYC, Intel Xeon).", "levels of the glass in the DFT code, once with HSE06 and twice with dielectric-dependent PBE0, 6 runs (112 atoms): 243 to 431 s each on 16 vCPUs (AMD EPYC, Intel Xeon).", "melt and quench of the insulator on the channel with PET-MAD, 10 runs (300 atoms): 1,520 to 2,464 s each on 16 vCPUs (AMD EPYC).", "r²SCAN relaxation of the stack in the DFT code, 10 runs (390 atoms): 380 to 818 s each on 16 vCPUs (AMD EPYC, Intel Xeon)."]}